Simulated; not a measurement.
{"title": "A matched pair for the selective deposition of HfO₂: HfCp(NMe₂)₃, with BuCCH as the inhibitor, on W(110) and on SiO₂", "precursor": "HfCp(NMe₂)₃ [(cyclopentadienyl)tris(dimethylamido)hafnium]", "inhibitor": "BuCCH [1-hexyne]", "co-reactant": "H₂O [water]", "series": ["Selective deposition: HfCp(NMe₂)₃ [(cyclopentadienyl)tris(dimethylamido)hafnium], after each inhibitor, on two surfaces. The first is bare W(110), and the second is amorphous SiO₂ with 4.1 OH per nm²"], "method": "Plane-wave PAW DFT, on periodic slabs. Learned potentials quenched any glass and proposed the poses and paths, and r²SCAN+rVV10 refined the lowest, so it gives the structures, bond lengths and charges. The other functionals' energies are single points on those structures, with hybrids only where the slab has a gap. A lower pose or path may exist, and only a few sorts of first reaction were searched. On a layer those were up to three sorts at what is left of the surface, and one attack on the inhibitor.", "known_errors": "Such calculations failed our test of whether they predict a measured selectivity. A kinetic rule, which we fixed beforehand, turned their energies into a call of growth on one surface, on the other, or with no selectivity. It was right for 22 of 50 published cases (44%), where always saying “no selectivity” is right for 25. Of the 25 selective cases it got 6 and had 3 backwards, and it called 9 of the other 25 selective. Where all the functionals agreed it was right for 19 of 38. On 24 further cases it got 11, as does that same guess. This tests the slabs, the energies and that rule together, and says nothing of any one energy's accuracy. The simpler comparisons of rates that are given here weren't tested themselves, and neither they nor the methods' agreement should be read as a forecast of whether or where a film grows. Each surface is one small, ideal patch, which is taken to stay as it is. A rate is that of the most reactive site that was found, however scarce, so a face with few such sites can seem as reactive as one with many. Steps, grain boundaries, dirt, later reactions, the precursor's decomposition in the gas and the growth of nuclei are left out, so a ratio of first steps' rates isn't a film's selectivity. This method's transition states missed our check against measurements: r²SCAN+rVV10 put 18 of 19, mostly of small molecules on silicon and metals, lower against the gas than experiments do, and was off by 0.38 eV on average (76% of their mean size, or 3.7 decades in a rate at 250 °C), and rev-vdW-DF2 by 0.30 eV (59%). A second check judged r²SCAN+rVV10's mean errors by pass marks that we fixed beforehand. Its measurements are mostly of small molecules, and its desorptions mostly of weakly bound ones, near 200 K. The 55 free-energy barriers to desorption from metals were 22% off, mostly too high, which passes, but is no better than guessing one value for all (rev-vdW-DF2 was 30% off, mostly too low, and misses). Without Au and Ag r²SCAN+rVV10's error is 32%, which would miss. The 31 on bare oxides and graphite were 18% off, which passes (rev-vdW-DF2 was 29% off, and misses). The 20 prefactors of desorption were 1.5 decades off, mostly too high, which only just passes, but is no better than guessing one value for all. The 16 free-energy barriers to a first reaction on metals were 26% off, mostly too low, which misses (rev-vdW-DF2 was 26% off, mostly too low, and misses). The 14 free-energy barriers to a layer's decomposition on metals were 51% off, mostly too high, which misses, and is no better than guessing one value for all (rev-vdW-DF2 was 50% off, and misses). The worst was four times too high, in a perfect layer that left its fragments no free site, and 3 more layers gave no value. The 10 chances that a precursor reacts at a collision were 4.2 decades off, too high in 8, which misses, and is no better than guessing one value for all (rev-vdW-DF2 was 4.0 decades off, too high in 8, and misses). About half of those references are our estimates from the dose that saturates a face, whereas the calculation is for its best site. The 12 chances that H₂ or CH₄ reacts at a collision with a metal were 1.6 decades off, too high in 12, which passes (rev-vdW-DF2 was 1.0 decades off, too high in 10, and passes). The 43 full layers' densities were 27% off, which misses. On metals the outcome was right for 42 of 43 molecules that react on heating, and 18 of 27 that leave whole, which misses. Another 5 of its slowest cases hadn't ended. No rate was checked for a precursor of Mo, Ru or Hf, on a native oxide, or for any precursor on a layer. The SiO₂ slab isn't in its lowest form. The values here count from the slab as it was prepared, unless they say otherwise.", "definitions": "Energies are electronic ones, in eV, with no zero-point term. A binding energy, a top and a reaction energy count from the surface and the molecule apart, and are negative where they lie lower. A reaction's top is its highest saddle, or what stands in for one, and its products may lie higher still. Its barrier is that top above the whole molecule's bound state, as it's given. No barrier was searched between that state and the gas or a path's start, so the desorption barrier is taken as the binding's size. A reaction's values are those of the site where its path was followed, and its product may lie lower at another. A table of the fastest reaction's rates takes each method's own fastest at each temperature. But on a layer each reaction's way in from the gas was followed too, and gives the top where it's the harder step. A layer's loss counts from the intact layer, with any co-reactant apart. It's that of one of the better-held molecules, so a weaker one may go sooner, and the last ones later. A method that has no value for it is given r²SCAN+rVV10's in the fates. Those and the uptakes are a freshly dosed layer's, before any co-reactant. A star marks what is bound to the surface, and ·H a molecule or ligand that has taken up a hydrogen.", "rates": {"about": "Rates are by transition-state theory, from each named method's energies on r²SCAN+rVV10's structures, with a value for each temperature. The spread is the range of the methods' logarithms. rev-vdW-DF2 and optB88-vdW are close kin, so their agreement shows little. Gases are ideal, with their translation, rigid rotation, symmetry number and spin. Calculated vibrations are r²SCAN+rVV10's harmonic ones, of the whole molecule and of the surface's light atoms that it engages. A small imaginary one counts as real, and any under 50 cm⁻¹ is raised to that. Estimated vibrations come from a rule of ours, which turns a gas's rigid motions into soft vibrations and is fitted to calculated ones, so their prefactors are only typical ones. On 919 calculated states, most of them outside that fit, it misses the free energy's thermal part by 12% on average (about 13-fold in a rate at 280 °C), and by far more with bulky ligands, so it's shifted to match a like calculated state where there is one. For a bulky precursor that is bonded or reacting on an insulator's layer, that shift instead comes from fits of ours to how tightly its structure is held, made on about 4,000 calculated states. With each face left out in turn, they miss those states' thermal part by 5% on average (about threefold in a rate at 250 °C). They're less sure in the most crowded states, and at a top that is no saddle. On a conductor's layer the same fits are used, and are less sure, since they were made on insulators. They're corrected there by half of their mean miss on the clean face, for that precursor or else for others. Every site is taken to cover 0.2 nm², to match the calculated one, to ignore its neighbours and to trap each molecule that strikes it while it's empty. Desorption follows from that by detailed balance. “At once” marks a constant over kT/h, about 10¹³ s⁻¹, where this theory fails and no spread is given. A reaction's rate is how fast an unreacted site is converted for good, if that were its only reaction. A product can fall back until its by-product leaves, or until a further step uses it up, which is assumed to take a second. Only the time that a site spends unreacted is counted, so a rate can exceed that step's. A layer's group that leaves as a molecule counts as lost only once it's in the gas. An H atom that splits off an arriving molecule on a metal is assumed not to return. The rate includes the wait for a molecule, so it can't exceed the collisions, and methods that all reach that limit may still differ on the barrier. Tunnelling, other conformers and a weakly bound molecule's free gliding are left out, so the spread isn't the whole error. These are single steps on an ideal face, and not rates of growth.", "celsius": [150, 250, 350], "pressures_Pa": {"precursor": 10, "inhibitor": 100, "co-reactant": 100}}, "surfaces": {"W(110)": {"is": "bare W(110)", "work_function_eV": {"r²SCAN+rVV10": 4.99}}, "SiO₂": {"is": "amorphous SiO₂ with 4.1 OH per nm²", "note": "This is one patch of 1.5 nm² of one glass, whose sites differ from each other and from other patches'. It has strained small rings, and hollows about 5 Å deep.", "slab's_band_edges_from_the_vacuum_eV": {"r²SCAN+rVV10": {"highest_filled": -8.15, "lowest_empty": -1.93}, "HSE06-D3(BJ)": {"highest_filled": -9.09, "lowest_empty": -1.75}}}}, "precursor_on_the_clean_surfaces": {"W(110)": {"doubts": ["Some of these results are doubtful; see the notes after them."], "whole_molecule": {"held_by": "3 bonds between its Hf and the face's W, 7 bonds between its C and the face's W and 2 bonds between its N and the face's W", "shortest_distances_Å": {"its Hf to the face's W": 2.91, "its C to the face's W": 2.22, "its N to the face's W": 2.3}, "its_most_stretched_bond": "Hf–C, by 90%", "bader_charge_of_the_bound_molecule_e": -1.34, "binding_energy_eV": {"r²SCAN+rVV10": -4.46, "rev-vdW-DF2": -3.85, "optB88-vdW": -3.6, "spread": "0.86 eV (19%)"}, "vibrations": "calculated", "desorption": {"log10_prefactor_per_second_at_250_C": 22.3, "log10_rate_constant_per_second": {"r²SCAN+rVV10": [-31.5, -21.2, -14.2], "rev-vdW-DF2": [-24.2, -15.3, -9.3], "optB88-vdW": [-21.2, -12.9, -7.2], "spread": [10.3, 8.3, 7.0]}}}, "fastest_reaction_by_r²SCAN+rVV10_at_250_C": {"equation": "HfCp(NMe₂)₃ → C₁₁H₂₂HfN₃* + H*, by C–H scission", "doubts": ["Its top is the highest structure on the lowest way through all that DFT's search calculated, and may be no true saddle.", "Some of these results are doubtful; see the notes after them."], "sort": "scission of one of its C–H bonds", "lengths_at_its_top_Å": {"C–H, parting": 1.48}, "bader_charge_of_the_gas's_atoms_at_its_end_e": -2.16, "vibrations": "calculated", "log10_prefactor_per_second_at_250_C": 12.9, "notes_on_the_results": {"doubts": ["An approximate top stands in for its transition state, so its rate is rough.", "On its path the molecule comes near its periodic image, so the values include that contact."]}}, "other_reactions": [{"equation": "HfCp(NMe₂)₃ → Hf(C₅H₅)(NMe₂)₂* + NMe₂*", "doubts": ["Some of these results are doubtful; see the notes after them."], "notes_on_the_results": {"doubts": ["On its path the molecule comes near its periodic image, so the values include that contact.", "Its reaction energy is that of a lower form of the product, to which no way was calculated."]}}, {"equation": "HfCp(NMe₂)₃ → Hf(NMe₂)₃* + C₅H₅*", "no_result": "DFT followed it, but its top, its product or its rate was unsound, so its values are left out. As calculated it wasn't clearly faster than those that are given, though it might be."}], "notes_on_the_results": {"doubts": ["The bound molecule comes within 2.2 Å of its periodic image, so its energy includes that contact.", "The bound molecule has a bond far longer than in the gas (Hf–C, by 90%), so it's only loosely called whole. Its binding, and the barriers that count from it, are those of a molecule that has already opened or partly come apart."]}}, "SiO₂": {"doubts": ["Some of these results are doubtful; see the notes after them."], "whole_molecule": {"held_by": "1 hydrogen bond between its N and the face's H", "shortest_distances_Å": {"its N to the face's H": 1.6}, "its_most_stretched_bond": "Hf–N, by 5%", "bader_charge_of_the_bound_molecule_e": 0.15, "binding_energy_eV": {"r²SCAN+rVV10": -1.3, "rev-vdW-DF2": -1.15, "optB88-vdW": -1.51, "HSE06-D3(BJ)": -1.37, "ωB97M-V": -1.32, "spread": "0.36 eV (28%)"}, "vibrations": "calculated", "desorption": {"log10_prefactor_per_second_at_250_C": 20.6, "log10_rate_constant_per_second": {"r²SCAN+rVV10": [6.2, 9.0, 10.9], "rev-vdW-DF2": [8.0, 10.4, 12.0], "optB88-vdW": [3.7, 6.9, 9.1], "HSE06-D3(BJ)": [5.4, 8.3, 10.3], "ωB97M-V": [6.0, 8.8, 10.7], "spread": [4.3, 3.5, 2.9]}}}, "fastest_reaction_by_r²SCAN+rVV10_at_250_C": {"equation": "O–H* + HfCp(NMe₂)₃ → O–Hf(C₅H₅)(NMe₂)₂* + HNMe₂", "sort": "exchange of its NMe₂ with the face's O–H", "lengths_at_its_top_Å": {"O–H, parting": 1.85, "H–N, forming": 1.02, "Hf–O, forming": 2.92}, "reaction_energy_with_the_by_product_in_the_gas_eV": {"r²SCAN+rVV10": -1.74, "rev-vdW-DF2": -1.66, "optB88-vdW": -1.95, "HSE06-D3(BJ)": -1.9, "ωB97M-V": -1.85, "spread": "0.29 eV (17%)"}, "desorption_barrier_of_the_by_product_eV": {"r²SCAN+rVV10": 0.58, "rev-vdW-DF2": 0.46, "optB88-vdW": 0.57, "HSE06-D3(BJ)": 0.44, "ωB97M-V": 0.62, "spread": "0.18 eV (31%)"}, "vibrations": "calculated"}, "other_reactions": [{"equation": "O–H* + HfCp(NMe₂)₃ → O–Hf(NMe₂)₃* + CpH", "doubts": ["Some of these results are doubtful; see the notes after them."], "r²SCAN+rVV10": {"reaction_energy_with_the_by_product_in_the_gas_eV": -0.67}, "notes_on_the_results": {"doubts": ["Another proposed path, which might be lower, came to nothing in DFT."]}}], "notes_on_the_results": {"doubts": ["One of its paths starts from a minimum at about -1.8 eV in r²SCAN+rVV10, which lies below the bound molecule but wasn't counted as whole. A molecule that settles there is held more firmly, and may face higher barriers, than is given."]}}}, "inhibitor_on_the_clean_surfaces": {"W(110)": {"whole_molecule": {"held_by": "6 bonds between its C and the face's W", "shortest_distances_Å": {"its C to the face's W": 2.14}, "its_most_stretched_bond": "C–C, by 19%", "bader_charge_of_the_bound_molecule_e": -1.31, "binding_energy_eV": {"r²SCAN+rVV10": -5.16, "rev-vdW-DF2": -4.61, "optB88-vdW": -4.44, "spread": "0.72 eV (14%)"}, "vibrations": "calculated", "desorption": {"log10_prefactor_per_second_at_250_C": 19.3, "log10_rate_constant_per_second": {"r²SCAN+rVV10": [-41.9, -30.1, -22.2], "rev-vdW-DF2": [-35.4, -24.9, -17.8], "optB88-vdW": [-33.3, -23.2, -16.4], "spread": [8.6, 6.9, 5.8]}}}, "fastest_reaction_by_r²SCAN+rVV10_at_250_C": {"equation": "BuCCH → C₆H₉* + H*, by C–H scission", "doubts": ["Some of these results are doubtful; see the notes after them."], "sort": "scission of its C–H bond", "lengths_at_its_top_Å": {"C–H, parting": 1.65}, "bader_charge_of_the_gas's_atoms_at_its_end_e": -1.99, "vibrations": "calculated", "log10_prefactor_per_second_at_250_C": 13.7, "notes_on_the_results": {"doubts": ["By r²SCAN+rVV10 at 250 °C its H could return within a second, so its rate holds only if that H is carried off."]}}}, "SiO₂": {"whole_molecule": {"held_by": "no bond or hydrogen bond, going by distances", "shortest_distances_Å": {"its C to the face's H": 2.22}, "bader_charge_of_the_bound_molecule_e": 0.07, "binding_energy_eV": {"r²SCAN+rVV10": -0.96, "rev-vdW-DF2": -0.89, "optB88-vdW": -1.14, "HSE06-D3(BJ)": -1.02, "ωB97M-V": -0.97, "spread": "0.25 eV (26%)"}, "vibrations": "calculated", "desorption": {"log10_prefactor_per_second_at_250_C": 17.2, "log10_rate_constant_per_second": {"r²SCAN+rVV10": [7.2, 9.1, 10.4], "rev-vdW-DF2": [8.0, 9.8, 11.0], "optB88-vdW": [5.0, 7.3, 8.9], "HSE06-D3(BJ)": [6.4, 8.5, 9.9], "ωB97M-V": [7.0, 9.0, 10.3], "spread": [3.0, 2.5, 2.1]}}}, "fastest_reaction_by_r²SCAN+rVV10_at_250_C": {"equation": "O–H* + BuCCH → O–(BuCCH·H)*", "doubts": ["Some of these results are doubtful; see the notes after them."], "sort": "addition of the face's O–H across its C≡C bond", "lengths_at_its_top_Å": {"O–H, parting": 1.58, "H–C, forming": 1.16, "C–O, forming": 2.35}, "bader_charge_of_the_gas's_atoms_at_its_end_e": 0.61, "vibrations": "calculated", "log10_prefactor_per_second_at_250_C": 11.5, "notes_on_the_results": {"doubts": ["Its reaction energy is that of a lower form of the product, to which no way was calculated."]}}, "other_reactions": [{"equation": "BuCCH → C₆H₉* + H*, by C–H scission, opening one of the face's Si–O bonds", "doubts": ["Some of these results are doubtful; see the notes after them."], "notes_on_the_results": {"doubts": ["A stretch of its way has no located saddle, and a higher one may lie there.", "Its reaction energy is that of a lower form of the product, to which no way was calculated."]}}, {"equation": "BuCCH → C₆H₁₀(HO)*, with what it took from the face in brackets", "doubts": ["Some of these results are doubtful; see the notes after them."], "notes_on_the_results": {"doubts": ["Its reaction energy is that of a lower form of the product, to which no way was calculated."]}}]}}, "inhibitor_layers": {"W(110)": {"form": "a layer of C₆H₉ from BuCCH, held by C–W bonds (BuCCH → C₆H₉* + ½ H₂)", "height_Å": 7.4, "bonds_to_the_face": {"C–W": {"for_each_molecule": 6.0, "mean_Å": 2.2}}, "share_of_the_face_hidden_from_above": 0.99, "widest_opening_from_above_Å": 0.3, "widest_opening_with_one_missing_Å": 0.6, "energy_of_adding_the_first_eV": {"r²SCAN+rVV10": -4.21, "rev-vdW-DF2": -3.8, "optB88-vdW": -3.69, "spread": "0.52 eV (12%)"}, "loss_by_H₂O": {"equation": "C₆H₉* + H₂O → BuCCH + OH* (one of its paths)", "doubts": ["Some of these results are doubtful; see the notes after them."], "note": "In r²SCAN+rVV10 its top is crossed far faster than this, and the rate is set by the escape of what leaves.", "reaction_energy_with_the_by_product_adsorbed_eV": {"r²SCAN+rVV10": -1.29, "rev-vdW-DF2": -1.13, "optB88-vdW": -1.18, "spread": "0.16 eV (12%)"}, "reaction_energy_with_the_by_product_in_the_gas_eV": {"r²SCAN+rVV10": 2.31, "rev-vdW-DF2": 2.12, "optB88-vdW": 2.07, "spread": "0.24 eV (10%)"}, "vibrations": "calculated", "log10_rate_per_molecule_per_second": {"r²SCAN+rVV10": [-21.3, -13.7, -9.9], "rev-vdW-DF2": [-17.3, -11.6, -8.4], "optB88-vdW": [-17.3, -11.2]}, "notes_on_the_results": {"doubts": ["The layer is crowded, in that its weakest molecule gains 1.4 eV less than a lone one in r²SCAN+rVV10. Any one molecule's loss can relieve that, so a fast loss may only thin the layer."]}}}, "SiO₂": {"form": "a layer of C₆H₁₁ from BuCCH, held by C–O bonds, in place of some of the face's H (BuCCH + H* → C₆H₁₁*)", "molecules_in_the_cell": 5, "molecules_per_nm2": 3.4, "height_Å": 4.6, "bonds_to_the_face": {"C–O": {"for_each_molecule": 1.0, "mean_Å": 1.38}}, "share_of_the_face_hidden_from_above": 0.9, "widest_opening_from_above_Å": 2.2, "widest_opening_with_one_missing_Å": 3.0, "face's_protons_left_in_the_cell": {"O–H": 1}, "energy_of_adding_the_first_eV": {"r²SCAN+rVV10": -1.94, "rev-vdW-DF2": -1.84, "optB88-vdW": -2.04, "HSE06-D3(BJ)": -2.02, "ωB97M-V": -1.85, "spread": "0.20 eV (10%)"}, "notes_on_the_results": {"doubts": ["By r²SCAN+rVV10 this form wouldn't be taken up in 100 s at 100 Pa and then stay for a second, between 100 and 300 °C, so the layer may not form."]}}}, "precursor_on_a_full_layer": {"W(110)": {"cell": "1.48 nm², with 204 atoms in the slab and its layer, 2×2 k-points and a cutoff of 510 eV", "not_searched": ["No attack on the inhibitor was searched, since none of the usual sorts suits it and this precursor.", "The clean face's reaction HfCp(NMe₂)₃ → Hf(NMe₂)₃* + C₅H₅* wasn't searched here."], "whole_molecule": {"held_by": "no bond or hydrogen bond, going by distances", "shortest_distances_Å": {"its H to an inhibitor's H": 2.3}, "height_of_its_Hf_above_the_undisturbed_layer's_highest_heavy_atom_Å": 3.4, "bader_charge_of_the_bound_molecule_e": 0.01, "binding_energy_eV": {"r²SCAN+rVV10": -0.64, "rev-vdW-DF2": -0.53, "optB88-vdW": -0.84, "spread": "0.31 eV (48%)"}, "vibrations": "estimated", "desorption": {"log10_rate_constant_per_second": {"r²SCAN+rVV10": [12.8, "at once", "at once"], "rev-vdW-DF2": ["at once", "at once", "at once"], "optB88-vdW": [10.5, 12.1, "at once"]}}}}, "SiO₂": "It wasn't calculated, since this layer isn't shown to stay at any of these temperatures, by any of the methods."}, "precursor_on_a_layer_with_one_molecule_missing": {"W(110)": {"cell": "1.48 nm², with 189 atoms in the slab and its layer, 2×2 k-points and a cutoff of 510 eV", "not_searched": ["No attack on the inhibitor was searched, since none of the usual sorts suits it and this precursor.", "The clean face's reaction HfCp(NMe₂)₃ → Hf(NMe₂)₃* + C₅H₅* wasn't searched here."], "whole_molecule": {"held_by": "no bond or hydrogen bond, going by distances", "shortest_distances_Å": {"its H to an inhibitor's H": 2.2}, "height_of_its_Hf_above_the_undisturbed_layer's_highest_heavy_atom_Å": 2.9, "bader_charge_of_the_bound_molecule_e": 0.02, "binding_energy_eV": {"r²SCAN+rVV10": -0.66, "rev-vdW-DF2": -0.51, "optB88-vdW": -0.82, "spread": "0.31 eV (47%)"}, "vibrations": "estimated", "desorption": {"log10_rate_constant_per_second": {"r²SCAN+rVV10": [12.5, "at once", "at once"], "rev-vdW-DF2": ["at once", "at once", "at once"], "optB88-vdW": [10.7, 12.3, "at once"]}}}, "fastest_reaction_by_r²SCAN+rVV10_at_250_C": {"equation": "HfCp(NMe₂)₃ → C₁₁H₂₂HfN₃* + H*, by C–H scission", "doubts": ["Some of these results are doubtful; see the notes after them."], "sort": "scission of one of its C–H bonds", "lengths_at_its_top_Å": {"C–H, parting": 1.8}, "reaction_energy_eV": {"r²SCAN+rVV10": 0.15, "rev-vdW-DF2": 0.42, "optB88-vdW": 0.11, "spread": "0.31 eV (207%)"}, "vibrations": "estimated", "log10_prefactor_per_second_at_250_C": 10.7, "notes_on_the_results": {"doubts": ["Its saddle wasn't followed down to the reactants and the products.", "Its product has a HfC₁₁H₂₂N₃ with no bond to the face or the layer. Whether that would stay wasn't calculated."]}}}, "SiO₂": "It wasn't calculated, since this layer isn't shown to stay at any of these temperatures, by any of the methods."}, "comparison": {"about": "These are calculated steps on ideal slabs, and no forecast of whether or where a film grows, even where the methods agree. A rule that we built on such steps called 22 of 50 published cases of selective deposition rightly (44%), where always saying “no selectivity” gets 25. What follows comes from the same states as the rates above. The precursor's uptake is how often an empty site gains it for at least a second. Where the bound molecule stays that long, every collision is assumed to count, less any that a calculated saddle before that state turns back. Otherwise it's the collisions times the chance of its likeliest reaction that leaves its central atom there. It has a range where a product can fall back or carry that atom off, or where the whole molecule, if it ignored its neighbours, would fill most sites but leaves within a second, as the further step that uses that state up takes a second or no time. Where r²SCAN+rVV10 has a by-product leave within that second, its calculated exit is the further step, and gives no range. By our own criterion the inhibitor stays where a lone molecule takes the layer's form within 100 s at 100 Pa, and then can't return to the gas within a second. A form that loses an H to a metal, or an acidic one to a bare metallic nitride's N or a metal's adsorbed O (whose hop to the metal is assumed), stays instead unless it's over 0.2 eV uphill in free energy, with that H adsorbed or gone as H₂ at 0.1 Pa, and always where we lack the H's energy. The layer is then taken to be complete, unless heat removes one of its molecules, or takes one over the top of a scission on a metal (other than a β hydrogen's), within a second, which may only thin it, and the precursor then has no rate. Nor has it where a form that wouldn't last crosses such a top, or loses one of two fragments other than H, sooner than it returns to the gas. Otherwise, where no form stays the surface is taken to be clean, though a few molecules may still break there, and where only another form does, whose layer wasn't calculated, the precursor has no rate. A layer is full by our own cut-off on what a further molecule gains, and a missing molecule's site is as it was before the inhibitor came. Further bonds, cross-links and reactions of a molecule's leftover ligands are left out, and only a few sorts of loss were searched. A form that has given off a by-product is assumed not to return, though on a hydroxylated oxide it might, by taking a neighbouring OH's proton.", "the_inhibitor's_fate": {"W(110)": {"note": "These leave out its decomposition, which has no calculated rate.", "r²SCAN+rVV10": ["stays unless it decomposes", "stays unless it decomposes", "stays unless it decomposes"], "rev-vdW-DF2": ["stays unless it decomposes", "stays unless it decomposes", "stays unless it decomposes"], "optB88-vdW": ["stays unless it decomposes", "stays unless it decomposes", "stays unless it decomposes"]}, "SiO₂": {"r²SCAN+rVV10": ["reacts too slowly to stay", "reacts too slowly to stay", "reacts too slowly to stay"], "rev-vdW-DF2": ["reacts too slowly to stay", "reacts too slowly to stay", "reacts too slowly to stay"], "optB88-vdW": ["reacts too slowly to stay", "reacts too slowly to stay", "reacts too slowly to stay"], "HSE06-D3(BJ)": ["reacts too slowly to stay", "reacts too slowly to stay", "reacts too slowly to stay"], "ωB97M-V": ["reacts too slowly to stay", "reacts too slowly to stay", "reacts too slowly to stay"]}}, "log10_of_the_precursor's_uptake_on_W(110)_over_that_on_SiO₂": {"without the inhibitor": {"r²SCAN+rVV10": [0.0, 0.0, 0.0], "rev-vdW-DF2": [0.0, 0.0, 0.0], "optB88-vdW": [0.0, 0.0, 0.0], "spread": [0.0, 0.0, 0.0]}}, "at_250_C": {"the inhibitor": "By r²SCAN+rVV10, on W(110) the inhibitor stays unless it decomposes, and on SiO₂ it reacts too slowly to stay. On W(110) one more molecule would still lower the free energy, by about 1.5 eV, so a real layer is probably denser, and may block better. On W(110) no rate is given for the layer's loss by heat.", "without the inhibitor": "By r²SCAN+rVV10, on W(110) the precursor binds by 4.5 eV and stays, and is assumed to be taken up at every collision, which is an upper limit, as any barrier on its way in is left out. On W(110) its bound state already has a bond far longer than in the gas, and so is partly reacted. On SiO₂ the precursor is taken up by reacting (O–H* + HfCp(NMe₂)₃ → O–Hf(C₅H₅)(NMe₂)₂* + HNMe₂), at about 10^4 s⁻¹. Its calculated uptake is within tenfold on the two by all 3 methods. It's over 1 s⁻¹ on both by all 3 methods."}}, "run_times": {"about": "Measured hours of all the calculations that this pair draws on, most of which other records share. A card is a GPU.", "programs": ["dft", "dft", "PET-MAD-S 1.6.0", "dft-python", "simple-dftd3 1.7"], "r²SCAN+rVV10": {"core_hours": 1739.97, "card_hours": 0.39}, "rev-vdW-DF2": {"core_hours": 173.51}, "optB88-vdW": {"core_hours": 192.49}, "HSE06-D3(BJ)": {"core_hours": 17.15, "card_hours": 0.11}, "ωB97M-V": {"core_hours": 58.3, "card_hours": 0.22}, "searches, and other runs": {"core_hours": 578.34, "card_hours": 0.28}}}